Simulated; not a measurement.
{"molecule": "ZnEt2", "what": "The cross section and rate for the ionisation of diethylzinc (DEZ) by electrons, with its polarisability, in the gas", "formula": "C4H10Zn", "ligands": {"Et": "ethyl"}, "about": "Each species is calculated as one molecule in vacuum, in its lowest form found. Molecules are chosen to fill series, and some have never been made.", "series": ["The ions of MEt2, in the gas", "The ions of ZnEtX, in the gas", "The ions of ZnX2, in the gas", "The ions of ZnCp₂₋ₙEtₙ, in the gas", "The ions of ZnH₂₋ₙEtₙ, in the gas", "The ions of ZnMe₂₋ₙEtₙ, in the gas", "The ions of ZnEt₂₋ₙ(iPr)ₙ, in the gas", "The ions of ZnEt₂₋ₙ(tBu)ₙ, in the gas", "The ions of ZnEt₂₋ₙ(CF3)ₙ, in the gas", "The ions of ZnEt₂₋ₙ(vinyl)ₙ, in the gas", "The ions of ZnEt₂₋ₙPhₙ, in the gas", "The ions of ZnEt₂₋ₙ(SiH3)ₙ, in the gas", "The ions of ZnEt₂₋ₙ(SiMe3)ₙ, in the gas", "The ions of ZnEt₂₋ₙFₙ, in the gas", "The ions of ZnEt₂₋ₙClₙ, in the gas", "The ions of ZnEt₂₋ₙBrₙ, in the gas", "The ions of ZnEt₂₋ₙIₙ, in the gas", "The ions of ZnEt₂₋ₙ(NCO)ₙ, in the gas", "The ions of ZnEt₂₋ₙ(NH2)ₙ, in the gas", "The ions of ZnEt₂₋ₙ(NHMe)ₙ, in the gas", "The ions of ZnEt₂₋ₙ(NHtBu)ₙ, in the gas", "The ions of ZnEt₂₋ₙ(NMe2)ₙ, in the gas", "The ions of ZnEt₂₋ₙ(NEtMe)ₙ, in the gas", "The ions of ZnEt₂₋ₙ(NEt2)ₙ, in the gas", "The ions of ZnEt₂₋ₙ(OH)ₙ, in the gas", "The ions of ZnEt₂₋ₙ(OMe)ₙ, in the gas", "The ions of ZnEt₂₋ₙ(OEt)ₙ, in the gas", "The ions of ZnEt₂₋ₙ(OiPr)ₙ, in the gas", "The ions of ZnEt₂₋ₙ(OtBu)ₙ, in the gas", "The ions of ZnEt₂₋ₙ(OSiMe3)ₙ, in the gas", "The ions of ZnEt₂₋ₙ(SH)ₙ, in the gas", "The ions of ZnEt₂₋ₙ(SMe)ₙ, in the gas"], "method": {"structure": "The lowest form found of the neutral, a singlet, from starts that the learned potential OrbMol-v2 proposed. It was relaxed in ωB97X-D3(BJ), in PySCF.", "cross_section": "The binary-encounter-Bethe (BEB) model of Kim and Rudd (Phys. Rev. A 50, 3954), a formula with no fitted constant, on the binding and kinetic energies of Hartree–Fock orbitals from PySCF 2.15.1. Those are in def2-TZVP. The level with the largest share (100%) of the orbital that ωB97X-D3(BJ)'s ion lacks is moved to ωB97M-V's vertical ionisation energy, as is any that lies above that, and the others keep Hartree–Fock's energies, which are often too deep. The rates depend strongly on those levels, so they're rougher than the peak. It's the total over all the ions that a collision gives, but leaves out excitation followed by autoionisation. Orbitals of like energies are listed together. Atoms beyond Ne have that basis uncontracted, and SBKJC core potentials, after Huo and Kim (Chem. Phys. Lett. 319, 576). Ionisation from those cores is left out.", "on_G₀W₀'s_levels": "The same sum, on ωB97X-D3(BJ)'s orbitals in that basis, with their binding energies from PySCF's G₀W₀ (density-fitted, by analytic continuation), and with no level moved. Each estimates a band of the photoelectron spectrum, without spin–orbit coupling, though beyond about 20 eV a real band often breaks up into satellites. Levels that DFT puts deeper than 40 eV only keep DFT's energies, and are marked so. A level's make-up is Löwdin's, in the free atoms' orbitals.", "dipole_and_polarisability": "ωB97M-V without its VV10 term, in PySCF, with all electrons in x2c-TZVPPall and diffuse functions. The polarisability is the electronic part alone, from the dipole in small static fields."}, "checks_against_measurements": ["On 13 measured peak cross sections of main-group molecules (etchants, CO2 and halides of Si, Ga, Ge and Sn), BEB on Hartree–Fock's levels is off by a mean of 1.54 Å² (20.6%), and it misses the limits that were set beforehand (20% in values, 50% in their differences, and 85% of those with the right sign). Its mean signed error is -9.8%, and its largest is 3.71 Å². Its differences between related molecules are 38% off, and 10 of the 11 that are clearly not zero have the right sign. On those 13, BEB on G₀W₀'s levels is off by 22.7%, and misses the limits too. On 7 more (alcohols, oxides of nitrogen and C2H2), which are too few to judge, the two are off by 12.5% and 20.6%, or 16.1% and 19.5% with a rough value for SiMe4.", "The rates, and the cross sections away from the peak, aren't checked.", "On 240 measured photoelectron bands up to 20 eV, of 50 small closed-shell molecules with no metal (matched in order), G₀W₀ is off by a mean of 0.24 eV (1.6%) and at most 1.0 eV, which passes the limit of 3% that was set beforehand. On 58 measured first bands of closed shells, many with heavy atoms, G₀W₀ is off by a mean of 0.15 eV (1.3%) and at most 0.5 eV, which passes the limit of 3% that was set beforehand. Radicals' aren't checked.", "On 16 measured polarisabilities (of hydrides, halides, three metallocenes and OsO4), ωB97M-V is off by a mean of 0.31 Å³ (3.6%), which passes the limit of 6% that was set beforehand, as do its trends. It had no case like this one, so this counts as unchecked."], "vertical_ionisation_energy_eV": {"ωB97M-V": 8.7, "PBE0-D3(BJ)": 8.4, "r²SCAN-D4": 8.28, "B2GP-PLYP-D3(BJ)": 8.59, "CCSD(T)": 8.71}, "Hartree–Fock_orbitals_[binding_eV,kinetic_eV,electrons]": [[9.2, 32.5, 2, "moved to the ionisation energy"], [10.9, 32.4, 2], [12.8, 29.0, 4], [13.4, 33.3, 4], [15.1, 27.8, 4], [15.7, 27.9, 2], [15.8, 24.3, 2], [20.2, 230.1, 2], [21.0, 296.0, 8], [22.0, 46.2, 2], [22.5, 82.5, 2], [27.0, 35.5, 4], [105.6, 151.2, 6], [157.9, 79.3, 2], [304.8, 436.0, 8]], "BEB_cross_section_Å²": {"10 eV": 0.241, "12 eV": 0.722, "15 eV": 2.06, "20 eV": 5.24, "30 eV": 9.77, "50 eV": 13.5, "70 eV": 14.3, "100 eV": 14.0, "200 eV": 11.3, "500 eV": 6.91, "1000 eV": 4.3}, "its_peak": {"eV": 75, "Å²": 14.4}, "BEB_rate_coefficient_for_Maxwellian_electrons_m³_per_s": {"kT = 2 eV": {"value": 4.2e-16, "with_the_methods'_highest_and_lowest_ionisation_energies": [4.1e-16, 5.1e-16]}, "kT = 3 eV": {"value": 3.1e-15, "with_the_methods'_highest_and_lowest_ionisation_energies": [3.1e-15, 3.5e-15]}, "kT = 5 eV": {"value": 1.9e-14, "with_the_methods'_highest_and_lowest_ionisation_energies": [1.9e-14, 2e-14]}, "kT = 10 eV": {"value": 9.9e-14, "with_the_methods'_highest_and_lowest_ionisation_energies": [9.9e-14, 1e-13]}}, "on_G₀W₀'s_levels": {"G₀W₀_levels_[binding_eV,kinetic_eV,electrons,make-up]": [[8.8, 33.7, 2, "80% C 2p"], [10.7, 37.1, 2, "50% C 2p, 29% Zn 4s"], [12.1, 35.1, 2, "50% C 2p, 47% H 1s"], [12.2, 30.0, 2, "51% C 2p, 47% H 1s"], [12.5, 41.0, 2, "74% C 2p, 20% H 1s"], [12.7, 34.4, 2, "76% C 2p"], [14.2, 33.4, 2, "64% C 2p, 30% H 1s"], [14.3, 46.4, 2, "60% C 2p, 26% H 1s"], [14.7, 47.8, 2, "59% C 2p, 30% H 1s"], [14.9, 28.1, 2, "63% C 2p, 31% H 1s"], [16.3, 259.8, 4, "85% Zn 3d"], [16.5, 296.6, 6, "97% Zn 3d"], [19.7, 35.2, 2, "40% C 2s, 37% H 1s"], [19.9, 45.5, 2, "38% C 2s, 34% H 1s"], [23.6, 35.7, 4, "61% C 2s, 30% H 1s"], [90.0, 150.6, 6, "100% Zn 3p", "DFT's"], [137.3, 78.8, 2, "99% Zn 3s", "DFT's"], [279.0, 435.6, 8, "99% C 1s", "DFT's"]], "BEB_cross_section_Å²": {"10 eV": 0.204, "12 eV": 0.695, "15 eV": 2.34, "20 eV": 5.75, "30 eV": 10.7, "50 eV": 14.7, "70 eV": 15.6, "100 eV": 15.2, "200 eV": 12.4, "500 eV": 7.65, "1000 eV": 4.78}, "its_peak": {"eV": 76, "Å²": 15.6}, "BEB_rate_coefficient_for_Maxwellian_electrons_m³_per_s": {"kT = 2 eV": 4.3e-16, "kT = 3 eV": 3.3e-15, "kT = 5 eV": 2.1e-14, "kT = 10 eV": 1.1e-13}, "agreement": "Its first level, at 8.83 eV, is 2% above ωB97M-V's vertical ionisation energy. Its peak is 8% above that on Hartree–Fock's levels, and its rate at kT = 3 eV is 8% above theirs."}, "in_ωB97M-V": {"dipole_moment_D": 0.2, "mean_polarisability_Å³": 11.6}, "atoms_in_ωB97X-D3(BJ)_Å": "Zn 0.000 0.000 0.000; C -0.037 -0.073 -2.953; C 0.091 0.872 -1.747; H 0.022 0.466 -3.915; H 0.759 -0.837 -2.965; H -0.998 -0.616 -2.950; H -0.697 1.646 -1.793; H 1.045 1.428 -1.808; C -1.223 -1.900 1.903; C -0.090 -0.872 1.747; H -1.135 -2.723 1.173; H -1.233 -2.362 2.906; H -2.216 -1.445 1.751; H -0.188 -0.089 2.521; H 0.884 -1.356 1.947", "run_times": ["ωB97X-D3(BJ) relaxations of a neutral species, with its vibrations, and its single points in four functionals and with spin–orbit coupling, and its ions at that structure, its Hartree–Fock orbitals and its dipole in small fields, in PySCF (15 atoms): 536 s on 4 vCPUs (AMD EPYC).", "ωB97X-D3(BJ) single points of a neutral and its cation, with the neutral's Hartree–Fock orbitals and G0W0 levels, in PySCF (15 atoms): 102 s on 4 vCPUs (Intel Xeon)."]}